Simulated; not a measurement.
{"formula": "InGaSeS2", "space_group": "Cmc2_1", "property": "band gap under pressure", "method": {"name": "r²SCAN+rVV10, from cells of slightly less and more volume with the shape and atoms relaxed, at 0 K", "program": "dft", "known_error": "In our tests of r²SCAN on nine mostly stiff crystals without moments, the gap's dE/d ln V was on average 1.0 eV from the measured one and its dE/dP 7 meV per GPa, though a soft crystal's error per GPa can be many times that."}, "notes": ["Its molecules, chains or layers are only weakly bound to one another, so the modulus, and any slope per GPa, is rough.", "The remaining notes are on the crystal's structure and ground state.", "The gap in r²SCAN+rVV10 is typically 20 to 30% too narrow, by our tests."], "caution": "Some of these results are doubtful; see the notes after them.", "values": {"gap_slope_with_pressure_meV_per_GPa": -9.6, "gap_slope_with_log_volume_eV": 0.31, "least_direct_gap_slope_with_log_volume_eV": 0.82, "hydrostatic_bulk_modulus_GPa": 32.6}, "structure": {"cell": {"a": 3.846, "b": 19.529, "c": 6.216}, "sites": [["In", "4a", 0, 0.1689, 0], ["Ga", "4a", 0, 0.3827, 0.0529], ["Se", "4a", 0, 0.0609, 0.7096], ["S", "4a", 0, 0.2794, 0.2396], ["S", "4a", 0, 0.3914, 0.6948]], "relaxed_in": "r²SCAN+rVV10", "starting_structure": "a calculated one, made by putting other elements into a structure from the Materials Project or the Crystallography Open Database and relaxing it with the learned potential PET-OMat"}, "ground_state": {"method": "r²SCAN+rVV10", "program": "dft", "energy_above_hull_meV_per_atom": 0, "band_gap_eV": 1.93, "magnetic_order": "none"}, "notes_on_the_results": {"notes": ["With 2% less and more volume (steps of 0.02 in ln V), and the shape and atoms relaxed, the pressure changes by +0.74 and −0.57 GPa, which is a bulk modulus of 32.6 GPa. Each 1% of volume changes a by 0.13%, b by 0.73% and c by 0.14%.", "The r²SCAN+rVV10 gap changes by −4 meV when squeezed and by +8 meV when stretched, so dE/d ln V is 0.31 eV and dE/dP is −9.6 meV per GPa. The two sides differ, so that slope is rough.", "The least direct gap changes by −14 meV when squeezed and by +19 meV when stretched, so its dE/d ln V is 0.82 eV and its dE/dP is −25.3 meV per GPa.", "A slope of under 1 eV in the volume is within the method's error, so even its sign is unsure."]}, "run_times": {"this_property": ["r²SCAN+rVV10 relaxation in a fixed cell, 6 runs (10 atoms, 200 k-points): from 13 s (1 step) to 34 s (6 steps) on 16 vCPUs (AMD EPYC), summing to 2.5 min.", "r²SCAN+rVV10 single point with band energies, 3 runs (10 atoms, 40 k-points, bands at 66 k-points): 11 to 13 s each on 16 vCPUs (AMD EPYC), summing to 37 s.", "Together these used 50 vCPU-minutes."]}}